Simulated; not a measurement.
{"formula": "USbSe4", "space_group": "C2/m", "property": "Mössbauer parameters", "of": {"nucleus": "121Sb"}, "method": {"name": "r²SCAN+rVV10", "program": "dft", "known_error": "In our tests its isomer shifts missed 16 measured ones by 0.5 mm/s on average, and its quadrupole couplings missed 83 measured ones of various elements, three of them Sb's, by 10% in the median."}, "notes": ["The parameters are for atoms at rest. Velocities are for the γ ray of 37.13 keV. The coupling is eQVzz, for the ground level's tabulated quadrupole moment Q of −543 mb (Stone, IAEA, INDC(NDS)-0833, 2021).", "The hyperfine field rests on the calculated magnetic order, leaves out its orbital and dipolar parts, and isn't given as a value. At Sb in Pd₂MnSb it was 15% too large (Phys. Rev. C 13, OSTI 7362589).", "The isomer shift is against InSb, from the density at the nucleus by a straight line that is fitted to the measured shifts of 16 sites. In our tests that line put InSb itself at +0.47 mm/s, and not at zero. How well it ranks similar crystals hasn't been tested.", "Spin–orbit coupling is left out, which can move the gradients at and beside U and Sb. In our tests it moved some heavy elements' by next to nothing, and Bi's in Bi₂Se₃ by over half.", "The gradients are those of the magnetic state, whose order, uneven filling of the orbitals or slight distortion can give a site a gradient or an asymmetry that the structure's symmetry forbids.", "The remaining notes are on the crystal's structure and ground state.", "A partly filled 5f shell has several states in r²SCAN, and a calculation can end in one that is up to 0.1 eV per atom above the lowest, with another gap and another ranking of the magnetic orders.", "The ground state's moments on uranium are the spins alone, without the orbital moments that spin–orbit coupling brings. The real moments on uranium, and their order, may be quite different, or they may vanish.", "r²SCAN puts the filled 5f levels of uranium too high and the empty ones too low, so the real gap may be much wider than r²SCAN's.", "With spin–orbit coupling a gap in r²SCAN+rVV10 is usually too narrow, so it needn't be nearer the real one than the gap without.", "r²SCAN+rVV10 can choose the wrong magnetic order, or give one to a crystal that really has none."], "structure": {"cell": {"a": 14.051, "b": 4.1, "c": 7.077, "beta": 120.18}, "sites": [["U", "2a", 0, 0, 0], ["Sb", "2d", 0, 0.5, 0.5], ["Se", "4i", 0.1257, 0, 0.8076], ["Se", "4i", 0.3748, 0, 0.7163]], "relaxed_in": "r²SCAN+rVV10", "starting_structure": "a calculated one from the Alexandria database"}, "values": {"sites": {"Sb": {"isomer_shift_mm_per_s": -7.54, "quadrupole_coupling_mm_per_s": -2.6, "Vzz_1e21_V_per_m2": 5.92, "asymmetry": 0.57, "Vzz_axis": "along c", "contact_hyperfine_field_T": null}}}, "ground_state": {"method": "r²SCAN+rVV10", "program": "dft", "energy_above_hull_meV_per_atom": 52, "magnetic_order": "antiferromagnetic"}, "notes_on_the_results": {"notes": ["At Sb the calculation gives a contact hyperfine field of size 0.3 T.", "By Löwdin's projections, Sb's valence shell holds 1.93 s and 2.36 p electrons, of which the p orbital along the axis of Vzz holds 0.75 electrons, and the two across it 0.81 each on average. These counts move charge from anions to cations, so they compare only between sites with like neighbours, and to about 0.03 electron. In our tests an imbalance of under 0.2 electron followed the gradient poorly. In a few test crystals an s electron was worth about −19 mm/s of shift, and a p electron +1."]}, "run_times": {"this_property": ["r²SCAN+rVV10 single point with electric field gradients (12 atoms, 144 k-points, spin-polarised): 38 s on 16 vCPUs (AMD EPYC).", "r²SCAN+rVV10 single point (12 atoms, 144 k-points, spin-polarised): 2.5 min on 16 vCPUs (Intel Xeon).", "Together these used 51 vCPU-minutes."]}}